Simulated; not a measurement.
{"formula": "LiZnP", "space_group": "F-43m", "property": "relaxed structure and ground state", "method": {"name": "rev-vdW-DF2", "program": "VASP 6.6.1", "in_general": "The crystal is relaxed with density functional theory in VASP, a plane-wave PAW code, using rev-vdW-DF2, a nonlocal van der Waals functional, with spin. DFT starts from a learned potential's guess (PET-MAD or PET-OMat) where that lies near the starting structure, and from the starting structure too where the guess goes far. A few collinear magnetic orders are tried wherever a moment survives, and the relaxation keeps the starting symmetry unless such an order lowers it. All this is at 0 K, for perfectly ordered crystals, without zero-point energy, spin–orbit coupling or a Hubbard U. VASP gives the energies, forces and stresses, and our own optimiser moves the atoms and the cell, with the stress corrected for the finite cutoff."}, "structure": {"cell": {"a": 5.722}, "sites": [["Li", "4a", 0, 0, 0], ["Zn", "4b", 0.5, 0.5, 0.5], ["P", "4c", 0.25, 0.25, 0.25]], "relaxed_in": "rev-vdW-DF2", "starting_structure": "a measured one from the Crystallography Open Database", "before_relaxation": {"space_group": "F-43m", "cell": {"a": 5.779}, "sites": [["Li", "4a", 0, 0, 0], ["Zn", "4b", 0.5, 0.5, 0.5], ["P", "4c", 0.25, 0.25, 0.25]]}}, "values": {"volume_Å3_per_atom": 15.61, "density_g_per_cm3": 3.66, "formation_energy_eV_per_atom": -0.576, "band_gap_eV": 1.3, "least_direct_gap_eV": 1.51, "magnetic_order": "none"}, "measured": ["Measured at an unlisted temperature: a = 5.779 Å (Monatshefte für Chemie 80, 734, 1949; COD 1538772). The relaxed volume is 2.9% smaller."], "notes_on_the_results": {"notes": ["Relaxed LiZnP: space group F-43m, 3 atoms in the primitive cell, 15.61 Å³ per atom, 3.66 g/cm³", "Neighbours: Li has 4 P at 2.48 Å and 6 Zn at 2.86 Å [LiP₄ tetrahedron]. Zn has 4 P at 2.48 Å and 6 Li at 2.86 Å [ZnP₄ tetrahedron]. P has 4 Zn at 2.48 Å and 4 Li at 2.48 Å [PZn₄Li₄ cube].", "Formation energy: −0.576 eV per atom, from bcc Li (space group Im-3m), hcp Zn (space group P6_3/mmc) and black P (space group Cmce; measured enthalpies start from red P or else from white P, which lies higher).", "Magnetism: no moments survive from a start with parallel spins.", "Band gap (rev-vdW-DF2): 1.30 eV, indirect, from Γ to X. The least direct gap is 1.51 eV, at Γ."]}, "run_times": {"this_calculation": ["VASP, rev-vdW-DF2 single point, 2 runs (3 atoms): 8 s (5×5×5 k-mesh, spin-polarised, light settings) and 14 s (432 k-points) on 16 vCPUs (Intel Xeon).", "The learned potential PET-OMat, finite-difference Hessian to precondition DFT's relaxation (3 atoms): 9 s on 4 vCPUs (AMD EPYC).", "VASP, rev-vdW-DF2 relaxation (3 atoms, 5×5×5 k-mesh, 3 steps): 23 s on 16 vCPUs (Intel Xeon).", "VASP, rev-vdW-DF2 single point with band energies (3 atoms, 6×6×6 k-mesh, bands at 56 k-points): 20 s on 16 vCPUs (AMD EPYC).", "Together these used 18 vCPU-minutes."]}}